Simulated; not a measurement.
{"property": "binding energies and charge levels of a defect pair", "host": "crystalline InGaZnO₄, with Ga and Zn ordered in rows", "formula": "InGaZnO4", "space_group": "P2/m", "defect": "Ga on a site of Zn next to Sn on a site of In", "symbol": "Ga_Zn–Sn_In", "method": "The defects' values and the gaps are calculated by DFT, and not measured. The main ones are the hybrid HSE06's, with PBE0's and r²SCAN's beside them where those were obtained. The program is the DFT code, a plane-wave PAW code, at 420 eV, with one mean-value k-point in each supercell. In every functional the cell is held at r²SCAN's lattice, and the host's sites and the distances between them are r²SCAN's. At each charge r²SCAN relaxed many starts in the small cell (sites, bonds made or broken, spins and random moves), and the best of those in the main cell. HSE06 then relaxed the best few at the charges that might be stable, with further starts where a carrier might settle on one atom. PBE0, whose gap is wider, relaxed HSE06's lowest states again. Charged cells have Kumagai and Oba's correction (Phys. Rev. B 89, 195205), by our own code, with the static permittivity. Band edges are the perfect crystal's in the same functional, a hybrid's from a coarse mesh plus r²SCAN's change to a fine one, and they aren't shifted to the measured gap. As a check of the size, r²SCAN's lowest structures were relaxed again in the large cell. There is no spin–orbit coupling, dispersion term or vibrational energy. Each run's spin is collinear and fixed. Open shells with no net spin were tried only on dangling bonds in a covalent crystal, or where some moments had turned over by themselves. Holes on separate anions were mostly tried only with parallel spins, so their net spin is undecided.", "known_error": "Against 60 measured levels of pairs, most of them in Si and none a deep one in an oxide, this method's HSE06 missed by 0.09 eV on average and by at most 0.42, so close levels or spins may be in the wrong order, and 14 of the 60 came out metastable or at or beyond a band's edge. Against 18 measured binding energies HSE06 missed by 0.21 eV on average and by at most 0.74, nearly always binding too strongly. Other functionals' values weren't checked against measurements. Levels in wide-gap oxides and nitrides are probably less sure, since they move with the share of exact exchange. The large cell moved about 95% of r²SCAN's levels and bindings by 0.09 eV or less, though it tends to move a layered host's further. Searching 61 defects again, with three times the random moves, found a lower state in HSE06 for 5 of them, by 0.2 to 0.5 eV, and at 7 of 183 stable charges.", "definitions": "The two parts are nearest neighbours of their kinds of site, and an interstitial lies beside its partner or on an atom beside it. A binding energy is the separate parts' energy less the pair's, so it's positive where they attract. At a fixed charge the parts share it in the cheapest way that their counted states allow, which may leave a hole (h⁺) or an electron (e⁻) to the crystal. At a given Fermi level each has its own stable charge, and electrons come and go at that level. A neutral defect is the lowest of its neutral state and its charged ones with their carriers given to the crystal, at the band's edge or self-trapped. Each charge has the lowest sites, shape and spin that were found for it, so a level may join states on unlike sites. Levels are thermodynamic. Stable charges, structures and unlabelled values are HSE06's. A level at or just beyond an edge is of a localised state, and may lie inside the real gap, above all where HSE06's is too narrow. Another functional's values are for the same charges, from its own valence band, and may lie outside its own gap. They're left out where no such state was obtained in it, or its lowest isn't counted. A state isn't counted if a carrier has over 30% of its weight spread on the far half of the atoms, so shallow, hydrogen-like levels are missing, and such a donor or acceptor shows as charged across the gap. Nor is one in which the host breaks down at an extreme charge, by joining its anions with more holes than the parts bring or by further atoms leaving their sites, though most that have a milder charge's shape do count, as do most pairs with v_O at +2. Such states weren't searched in full. A state's energy is its cell's less the perfect cell's, with its electrons exchanged at the valence band's top and no reservoir for its atoms. Its nearest atoms are in Å from its middle. An atom's moment is the spin in its share of the cell, which can be a neighbour's dangling bond's. A small v is a vacancy.", "notes_with_values_in_HSE06_unless_they_name_another_method": [], "band_gap_eV": {"HSE06": 2.98, "PBE0": 3.68, "r2SCAN": 1.78}, "binding_energies": {"at_fixed_charge": [{"reaction": "Ga_Zn(+1) + Sn_In(+1) → Ga_Zn–Sn_In(+2)", "binding_eV": {"HSE06": -0.33, "PBE0": -0.33, "r2SCAN": -0.33, "r2SCAN_in_the_large_cell": -0.3}}], "by_fermi_level_in_HSE06": [{"fermi_level": "the valence band's top", "reaction": "Ga_Zn(+1) + Sn_In(+1) → Ga_Zn–Sn_In(+2)", "binding_eV": {"HSE06": -0.33}}, {"fermi_level": "mid-gap", "reaction": "Ga_Zn(+1) + Sn_In(+1) → Ga_Zn–Sn_In(+2)", "binding_eV": {"HSE06": -0.33}}, {"fermi_level": "the conduction band's bottom", "reaction": "Ga_Zn(+1) + Sn_In(+1) → Ga_Zn–Sn_In(+2)", "binding_eV": {"HSE06": -0.33}}], "between_neutral_defects_in_HSE06": {"binding_eV": {"HSE06": -0.33}, "with_their_carriers_in_the_crystal": ["Ga_Zn–Sn_In(+2)", "Ga_Zn(+1)", "Sn_In(+1)"]}}, "stable_charges_in_HSE06": [2], "charge_transition_levels": [], "parts_alone": {"Ga_Zn": {"stable_charges_in_HSE06": [1], "charge_transition_levels": []}, "Sn_In": {"stable_charges_in_HSE06": [1], "charge_transition_levels": []}}, "states": [{"method": "HSE06", "charge": 2, "stable_for_fermi_levels_eV": [0.0, 2.98], "net_spin_μB": 0, "structure": "One Ga lies on a 5-fold site of Zn, with 5 O at 1.85 to 2.24 Å. One Sn lies on a 6-fold site of In, with 6 O at 2.06 to 2.12 Å. Those two atoms are 3.55 Å apart.", "energy_eV": {"HSE06": -896.695}, "of_which_Kumagai_Oba_correction_eV": 0.593, "nearest_atoms": ["Ga 0.01 -0.95 1.50", "Sn -0.01 0.95 -1.50", "O 1.61 -1.84 1.71", "O 0.04 0.88 1.78", "O -1.61 -1.90 1.70", "O -0.03 -0.88 -0.44", "O 1.57 0.04 -2.47", "O -1.60 1.83 -0.52", "O 0.02 2.77 -2.49", "O -1.56 0.02 -2.59", "O 1.57 1.85 -0.40", "O 0.08 -0.93 3.73"]}], "search": {"charges_tried": [0, 1, 2], "r2SCAN_relaxations_in_the_small_cell": 121, "r2SCAN_relaxations_in_the_main_cell": 4, "HSE06_relaxations": 2}, "host_crystal": {"lattice": "relaxed in r²SCAN", "primitive_cell_Å": ["6.6339 0.0247 0.0277", "-1.6478 2.8541 0.0000", "1.6985 0.9806 8.6079"], "atoms_Å": ["Ga 1.6543 2.8578 0.0470", "In 1.6927 2.8800 5.5759", "Ga 0.0327 1.9216 2.4968", "O 1.6350 2.8467 2.2002", "O 0.0520 1.9327 0.3436", "O 6.6606 1.9428 4.4664", "O 5.0066 0.9878 6.7130", "Zn 1.6929 0.9774 8.5639", "In 5.0097 2.8923 5.5897", "Zn 3.3403 1.9285 2.5878", "O 5.0529 2.9173 2.3209", "O 3.2680 1.8868 0.2505", "O 3.3670 1.9440 4.5695", "O 1.6662 0.9620 6.5822"], "static_permittivity_in_r2SCAN_xx_yy_zz": [9.2, 9.1, 17.2], "supercells": {"small": {"atoms": 84, "nearest_image_Å": 9.9}, "main": {"atoms": 168, "nearest_image_Å": 13.2, "matrix": [[-2, -3, 1], [0, 3, -1], [-1, -3, -1]], "k_point": [0.147, 0.187, -0.292]}, "large": {"atoms": 336, "nearest_image_Å": 17.3}}}, "run_times": ["search of many r²SCAN relaxations, four at a time, in the small cell, 7 runs (84 atoms): 394 to 1,436 s each on 16 vCPUs (AMD EPYC).", "r²SCAN relaxation, in the main cell, 5 runs: 72 to 162 s each on 8 vCPUs (AMD EPYC, Intel Xeon).", "HSE06 band edges, in the primitive cell (14 atoms): 20 s on 32 vCPUs (AMD EPYC).", "r²SCAN band edges, in the primitive cell, 2 runs (14 atoms): 8 to 75 s each on 32 vCPUs (AMD EPYC).", "HSE06 relaxation, in the main cell, 3 runs: 7 s each on one H100.", "r²SCAN relaxation, in the large cell: 64 s on 32 vCPUs (AMD EPYC).", "r²SCAN relaxation, in the large cell: 7 s on one H100.", "PBE0 relaxation, in the main cell, 2 runs: 6 to 7 s each on one H100.", "PBE0 band edges, in the primitive cell (14 atoms): 19 s on 32 vCPUs (AMD EPYC)."]}